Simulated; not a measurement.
{"material": "amorphous SiO₂/largely crystalline HfO₂ with an oxide layer of 75% U and 25% Al", "family": "dipole layers between amorphous silica and largely crystalline hafnia", "design": {"dopant": "U", "codopant": "Al", "share": 25}, "added_cations_1e14_per_cm2": {"Al": 1.81, "U": 5.44}, "method": "Learned potentials made this structure. NEP89 quenched the two films, and PET-MAD relaxed them, and then, with every mass set to 25 u, melted the middle of the stack at 5000 K, held it at 3200 K for 4.5 ps, cooled it to 1400 K in 9 ps and then to 100 K, and relaxed it. r²SCAN at 500 eV (PAW, Γ point, dipole correction) then relaxed it for up to 12 steps, towards 0.12 eV/Å. Atoms tagged 0 stayed where the potentials put them, and those tagged 2 moved as one body. The undoped stacks' and crystalline oxides' values were calculated beforehand in the DFT code, with the same PAW files. A threshold shift is the vacuum step of a blank, which is the same stack with a layer of HfO₂, less this stack's.", "check_against_measurements": "This method missed its check: for six elements, differences between mean shifts were 0.32 V off, where 0.25 was allowed and predicting no change gives 0.44. That supports a large change's direction, and not its size. The other quantities are unchecked. Measured with Al alone, in other stacks: +40 mV for each 10¹⁴/cm² (Suarez-Segovia et al., IEEE Electron Device Letters), and +0.12 V for 0.56 nm of its oxide (Zheng et al., IEEE Transactions on Electron Devices, 2022). No measured shift was compared for U.", "limits": "There is no silicon channel, gate metal or fixed charge, and the layer was put at the interface by hand. The potentials have no explicit long-range electrostatics. PET-MAD's energies favour large dipoles more than r²SCAN's do, so it probably exaggerates differences between layers. The slab's free faces can set its gap. The melt's height is fixed by an assumed volume for each oxide, which the added thickness mostly repeats.", "note": "This is one small glass. Its step scatters from glass to glass by 0.6 to 1.2 V, depending on the layer, so only the mean of many is a prediction. A state's shares are as the DFT code divides it among the atoms, and another division would give other shares.", "zero_of_the_shifts": "The blank only adds HfO₂ to HfO₂, which should shift nothing, yet its vacuum step lies 0.26 ± 0.05 V from that of the stack with no layer, for an unknown cause. So the zero of these shifts is unsure by about that much, and those from the blank were mostly more negative than the measured ones. This layer's mean shift is negative from the blank and positive from the stack with no layer, so the calculation doesn't show which way it moves a threshold.", "threshold_shift_of_all_cells_V": {"mean": -0.113, "standard_error": 0.063, "cells": 118, "mean_from_the_stack_with_no_layer": 0.161}, "left_out_of_the_mean_because": "the gap was under 0.2 eV", "r2SCAN": {"vacuum_step_hafnia_less_silica_eV": -2.088, "slab_gap_eV": 0.004, "highest_filled_state_shares": {"Si": 0.0, "O": 0.1, "Hf": 0.0, "U": 0.9, "Al": 0.0}, "lowest_empty_state_shares": {"Si": 0.0, "O": 0.12, "Hf": 0.01, "U": 0.87, "Al": 0.0}, "threshold_shift_V": 0.394, "largest_force_left_eV_per_angstrom": 0.039, "dopants": {"Al": {"effective_coordination_number": 4.28, "oxygen_bond_angstrom": 1.806, "share_of_its_oxygens_on_Si": 0.56, "share_of_its_oxygens_on_Hf": 0.56}, "U": {"effective_coordination_number": 5.16, "oxygen_bond_angstrom": 2.076, "share_of_its_oxygens_on_Si": 0.24, "share_of_its_oxygens_on_Hf": 0.74}}, "Si_O_Si_bridges": 40, "oxygens_on_one_Si": 16, "O_O_bonds": 1}, "structure_from_the_learned_potentials": {"cell_angstrom": [10.5, 10.5, 30.0], "elements": "Si O O O O O Si O O O O O Si Si O Si O O O Si O O O Si O Si Si Si O O Si Si O Si Si Si O O O Si Si O Si O O Si O O O O O Si O Si O O O O Si O Si O Si O O O O O O O O O O O O O O O Hf Hf O O O O O Hf Hf Hf Hf O O O O O O O Hf O Hf Hf O Hf O Hf Hf O O O O O Hf O O O O O O Hf O O O Hf O O Hf Hf O Hf O O Hf O Hf Hf O Hf O O O O O O Hf Hf O O O O O O U O O O O Al O U O U O U U O O O O O O O U O Al", "tags": "11011111001111111000010010000111011000100000100000101010101000101110011111122212122121211121221121222221222111211212211212111112221221221112221111111111111111111111111111111", "positions_angstrom": [[5.974, 1.281, 15.536], [0.323, 6.52, 15.498], [5.498, 1.942, 7.754], [5.796, 7.881, 11.908], [10.401, 2.362, 12.645], [3.839, 7.473, 10.021], [2.548, 6.72, 9.407], [0.376, 3.818, 15.666], [8.62, 5.064, 6.655], [3.021, 6.167, 7.961], [3.516, 3.652, 19.249], [9.147, 4.111, 10.97], [5.042, 8.395, 10.569], [9.347, 2.606, 11.454], [0.584, 5.071, 13.228], [4.634, 6.698, 15.145], [7.381, 5.859, 11.868], [2.45, 4.68, 5.752], [6.457, 4.384, 7.983], [3.416, 8.642, 6.216], [3.221, 0.674, 7.394], [8.198, 5.869, 9.251], [1.993, 8.897, 7.011], [6.089, 3.212, 6.932], [1.262, 0.147, 19.292], [8.752, 9.887, 7.277], [2.376, 6.126, 6.446], [6.188, 8.374, 7.766], [5.011, 3.895, 5.929], [3.717, 1.606, 9.844], [0.627, 6.369, 12.222], [3.959, 0.826, 11.243], [9.232, 0.253, 5.977], [8.594, 5.603, 10.801], [10.47, 5.062, 14.716], [0.744, 7.982, 7.538], [3.233, 3.182, 7.747], [9.786, 8.64, 7.449], [1.203, 7.613, 9.078], [7.53, 5.58, 7.77], [8.826, 3.444, 6.556], [0.48, 1.343, 7.594], [0.002, 1.269, 6.035], [3.533, 9.895, 5.185], [9.915, 9.995, 12.704], [3.462, 3.5, 6.148], [7.404, 2.807, 6.084], [4.726, 8.61, 7.149], [8.807, 0.345, 8.596], [3.287, 2.171, 5.241], [5.471, 6.152, 13.836], [3.953, 1.818, 8.296], [3.89, 3.536, 15.154], [2.821, 0.724, 5.788], [2.08, 6.271, 11.436], [9.991, 2.781, 5.628], [7.837, 2.134, 11.866], [9.069, 2.975, 8.098], [6.582, 6.848, 12.88], [6.768, 6.92, 7.348], [9.789, 1.638, 8.655], [0.836, 6.633, 6.608], [6.592, 1.547, 12.7], [7.237, 9.408, 7.103], [4.432, 9.833, 10.917], [10.075, 1.821, 10.218], [8.866, 5.209, 14.688], [3.229, 7.18, 5.534], [1.272, 0.677, 5.274], [9.852, 6.529, 11.248], [2.152, 5.359, 10.27], [6.137, 8.53, 9.373], [0.67, 0.267, 16.909], [8.924, 5.406, 21.112], [3.668, 7.123, 19.208], [10.071, 5.389, 24.766], [2.014, 5.395, 24.805], [7.582, 3.647, 22.997], [8.689, 6.887, 15.718], [0.866, 0.139, 24.386], [3.086, 6.887, 14.869], [10.109, 3.638, 22.808], [2.015, 8.888, 24.805], [3.776, 0.238, 19.287], [4.816, 5.401, 24.747], [10.274, 0.17, 20.753], [3.447, 8.893, 23.27], [5.064, 7.206, 20.701], [2.397, 5.518, 19.365], [3.734, 8.864, 21.127], [4.817, 1.9, 24.748], [8.73, 2.074, 17.229], [10.108, 7.141, 22.809], [4.857, 7.145, 22.788], [0.878, 5.186, 20.624], [6.046, 4.026, 18.768], [8.699, 5.396, 23.293], [2.49, 5.001, 17.408], [8.699, 1.896, 23.292], [0.867, 7.141, 24.387], [7.584, 7.148, 22.997], [6.107, 0.149, 24.38], [4.816, 8.898, 24.744], [2.378, 1.86, 19.551], [0.868, 3.64, 24.387], [2.328, 0.141, 22.987], [4.856, 3.644, 22.792], [6.575, 0.249, 18.899], [1.016, 1.92, 21.057], [8.989, 1.778, 21.143], [6.109, 3.648, 24.38], [1.009, 8.811, 20.935], [6.234, 5.466, 20.876], [7.256, 5.398, 24.81], [1.132, 7.157, 19.052], [2.331, 3.644, 22.99], [10.072, 8.897, 24.764], [7.151, 2.268, 18.556], [3.764, 1.954, 21.161], [2.018, 1.89, 24.805], [4.984, 5.692, 16.47], [6.109, 7.148, 24.377], [8.894, 7.123, 19.218], [2.828, 9.053, 17.397], [5.211, 0.285, 20.651], [2.766, 0.137, 16.129], [7.634, 8.352, 17.152], [3.448, 1.893, 23.273], [7.259, 1.9, 24.815], [7.58, 0.15, 22.998], [10.128, 3.453, 20.608], [7.256, 8.9, 24.811], [3.447, 5.396, 23.272], [5.035, 3.751, 20.678], [2.328, 7.144, 22.986], [8.698, 8.899, 23.291], [8.967, 8.904, 21.125], [3.671, 5.44, 21.104], [2.7, 1.921, 17.346], [4.855, 0.146, 22.792], [10.076, 1.89, 24.761], [10.107, 0.137, 22.806], [10.289, 7.056, 20.696], [7.62, 5.441, 19.36], [7.639, 5.876, 17.138], [5.438, 7.934, 15.821], [0.866, 7.669, 13.09], [7.137, 0.16, 15.721], [9.201, 10.344, 19.009], [4.543, 0.556, 15.431], [3.993, 3.754, 16.942], [6.244, 8.96, 20.732], [6.231, 7.157, 18.928], [1.799, 1.582, 14.868], [6.219, 2.092, 20.488], [1.569, 7.697, 14.676], [6.401, 2.138, 14.201], [0.884, 0.64, 13.378], [9.542, 8.782, 15.386], [8.369, 9.81, 14.271], [7.021, 10.465, 12.939], [0.132, 2.047, 16.671], [2.384, 8.907, 19.323], [9.755, 0.925, 14.781], [2.598, 0.778, 12.116], [1.826, 9.476, 14.743], [5.187, 1.624, 11.941], [0.668, 2.944, 18.788], [7.654, 7.595, 13.95], [8.546, 3.658, 19.262], [7.767, 8.992, 19.093], [5.906, 2.275, 16.855], [6.199, 7.02, 17.147]]}, "structure_after_r2SCAN": {"cell_angstrom": [10.5, 10.5, 30.0], "elements": "Si O O O O O Si O O O O O Si Si O Si O O O Si O O O Si O Si Si Si O O Si Si O Si Si Si O O O Si Si O Si O O Si O O O O O Si O Si O O O O Si O Si O Si O O O O O O O O O O O O O O O Hf Hf O O O O O Hf Hf Hf Hf O O O O O O O Hf O Hf Hf O Hf O Hf Hf O O O O O Hf O O O O O O Hf O O O Hf O O Hf Hf O Hf O O Hf O Hf Hf O Hf O O O O O O Hf Hf O O O O O O U O O O O Al O U O U O U U O O O O O O O U O Al", "tags": "11011111001111111000010010000111011000100000100000101010101000101110011111122212122121211121221121222221222111211212211212111112221221221112221111111111111111111111111111111", "positions_angstrom": [[6.027, 1.182, 15.433], [0.329, 6.519, 15.438], [5.498, 1.942, 7.754], [5.783, 7.865, 11.888], [10.531, 2.434, 12.599], [3.831, 7.519, 10.002], [2.547, 6.735, 9.405], [0.365, 3.826, 15.571], [8.62, 5.064, 6.655], [3.021, 6.167, 7.961], [3.563, 3.555, 19.192], [9.256, 4.174, 10.933], [5.045, 8.415, 10.556], [9.442, 2.674, 11.433], [0.59, 5.121, 13.151], [4.622, 6.664, 15.103], [7.382, 5.836, 11.839], [2.45, 4.68, 5.752], [6.457, 4.384, 7.983], [3.416, 8.642, 6.216], [3.221, 0.674, 7.394], [8.201, 5.884, 9.24], [1.993, 8.897, 7.011], [6.089, 3.212, 6.932], [1.298, 0.048, 19.225], [8.752, 9.887, 7.277], [2.376, 6.126, 6.446], [6.188, 8.374, 7.766], [5.011, 3.895, 5.929], [3.71, 1.614, 9.839], [0.62, 6.435, 12.169], [4.037, 0.87, 11.229], [9.232, 0.253, 5.977], [8.611, 5.631, 10.779], [10.468, 5.076, 14.631], [0.744, 7.982, 7.538], [3.233, 3.182, 7.747], [9.786, 8.64, 7.449], [1.199, 7.619, 9.077], [7.53, 5.58, 7.77], [8.826, 3.444, 6.556], [0.48, 1.343, 7.594], [0.002, 1.269, 6.035], [3.533, 9.895, 5.185], [9.987, 10.069, 12.562], [3.462, 3.5, 6.148], [7.404, 2.807, 6.084], [4.726, 8.61, 7.149], [8.807, 0.345, 8.596], [3.287, 2.171, 5.241], [5.465, 6.121, 13.797], [3.953, 1.818, 8.296], [3.975, 3.444, 15.168], [2.821, 0.724, 5.788], [2.06, 6.345, 11.368], [9.991, 2.781, 5.628], [7.935, 2.244, 11.883], [9.069, 2.975, 8.098], [6.57, 6.823, 12.839], [6.768, 6.92, 7.348], [9.789, 1.638, 8.655], [0.836, 6.633, 6.608], [6.674, 1.588, 12.625], [7.237, 9.408, 7.103], [4.482, 9.864, 10.936], [10.11, 1.834, 10.208], [8.866, 5.219, 14.61], [3.229, 7.18, 5.534], [1.272, 0.677, 5.274], [9.82, 6.617, 11.237], [2.157, 5.36, 10.25], [6.147, 8.541, 9.372], [0.699, 0.279, 16.865], [8.957, 5.304, 21.029], [3.696, 7.017, 19.116], [10.11, 5.283, 24.685], [2.053, 5.289, 24.724], [7.621, 3.541, 22.916], [8.692, 6.884, 15.66], [0.905, 0.034, 24.305], [3.077, 6.884, 14.822], [10.147, 3.533, 22.727], [2.054, 8.783, 24.724], [3.812, 0.125, 19.206], [4.854, 5.295, 24.666], [10.315, 0.075, 20.669], [3.485, 8.788, 23.19], [5.092, 7.089, 20.623], [2.419, 5.412, 19.274], [3.755, 8.753, 21.048], [4.856, 1.794, 24.668], [8.774, 1.989, 17.141], [10.147, 7.035, 22.728], [4.896, 7.04, 22.707], [0.91, 5.083, 20.548], [6.066, 3.896, 18.654], [8.738, 5.291, 23.212], [2.56, 4.874, 17.338], [8.737, 1.791, 23.212], [0.905, 7.036, 24.306], [7.623, 7.043, 22.916], [6.146, 0.043, 24.299], [4.854, 8.792, 24.664], [2.413, 1.76, 19.468], [0.906, 3.535, 24.306], [2.367, 0.035, 22.906], [4.894, 3.538, 22.711], [6.586, 0.144, 18.829], [1.047, 1.831, 20.975], [9.02, 1.681, 21.064], [6.147, 3.542, 24.299], [1.027, 8.71, 20.864], [6.274, 5.352, 20.781], [7.294, 5.293, 24.729], [1.161, 7.056, 18.986], [2.369, 3.538, 22.909], [10.11, 8.791, 24.684], [7.229, 2.129, 18.461], [3.799, 1.844, 21.078], [2.056, 1.784, 24.724], [4.998, 5.633, 16.402], [6.147, 7.043, 24.296], [8.935, 7.012, 19.135], [2.803, 8.987, 17.303], [5.248, 0.188, 20.572], [2.831, 0.1, 16.077], [7.649, 8.268, 17.08], [3.486, 1.788, 23.192], [7.297, 1.794, 24.734], [7.619, 0.044, 22.918], [10.156, 3.362, 20.521], [7.294, 8.794, 24.73], [3.485, 5.29, 23.192], [5.09, 3.641, 20.603], [2.366, 7.038, 22.905], [8.737, 8.794, 23.21], [8.994, 8.804, 21.043], [3.706, 5.342, 21.022], [2.795, 1.84, 17.305], [4.894, 0.041, 22.711], [10.114, 1.785, 24.68], [10.145, 0.031, 22.725], [10.318, 6.945, 20.61], [7.652, 5.341, 19.242], [7.653, 5.798, 17.064], [5.423, 7.888, 15.801], [0.872, 7.721, 13.054], [7.193, 0.065, 15.569], [9.218, 10.285, 18.95], [4.591, 0.467, 15.321], [4.134, 3.665, 16.941], [6.256, 8.853, 20.679], [6.252, 7.056, 18.864], [1.833, 1.585, 14.881], [6.26, 1.99, 20.419], [1.57, 7.718, 14.636], [6.44, 2.105, 14.147], [0.95, 0.674, 13.31], [9.566, 8.749, 15.282], [8.442, 9.783, 14.1], [7.097, 10.497, 12.777], [0.201, 2.046, 16.572], [2.429, 8.802, 19.252], [9.813, 0.927, 14.689], [2.715, 0.854, 12.155], [1.853, 9.496, 14.683], [5.288, 1.701, 11.839], [0.72, 2.884, 18.718], [7.641, 7.588, 13.894], [8.572, 3.56, 19.185], [7.792, 8.902, 19.045], [5.973, 2.132, 16.78], [6.214, 6.953, 17.082]]}, "run_times": ["melt and quench of 2 cells with the learned potential PET-MAD, 64 runs (173 atoms): 2,999 to 6,741 s each on 4 vCPUs (AMD EPYC, Intel Xeon).", "r²SCAN relaxation, 126 runs (173 atoms): 633 to 6,068 s each on 16 vCPUs (AMD EPYC, Intel Xeon).", "HSE06 single point, 4 runs (173 atoms): 687 to 966 s each on 16 vCPUs (AMD EPYC, Intel Xeon)."]}